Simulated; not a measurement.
{"material": "Fm-3m Pd(111) on P4/mmm TiAl(101)", "family": "joints between two conductors", "design": {"substrate": "TiAl", "film": "Pd", "fit": 1}, "method": "One abrupt interface between two stoichiometric slabs in vacuum, at 0 K, with the film strained to the substrate. Indices are on the axes of each space group's standard setting. Each crystal was relaxed beforehand in r²SCAN+rVV10 in VASP. The learned potential PET-MAD ranked its faces and endings, and with D3 chose the arrangement, and but for magnetic metals and some other magnets set the film's thinning and inner displacements and each slab's far face, which DFT holds as they are. r²SCAN+rVV10 in our DFT code (PAW, 480 eV, dipole correction) relaxed up to 6 Å on each side of the interface, and the same atoms of each slab alone, for up to three pairs of endings. The values are those of the pair with the highest work of separation less the cost of its two cuts, which is the potential's less what the bare slabs gain in DFT.", "check_against_measurements": {"summary": "The works were compared with published values for 30 pairs. The 6 pairs of solid elements, whose values rest on estimated surface energies, were 0.27 J/m² off (root mean square), but the 24 of a metal on a carbide, nitride or boride, mostly measured as liquid drops and then raised by 28% (the median by which the solid metals' calculated surface energies exceed their liquids' measured surface tensions), were 1.3 J/m² too high on average, and their differences hardly beat predicting none (1.15 against 1.26 J/m²). The work functions of 41 faces, nearly all of elements, were 0.31 eV off, and 0.11 eV too low on average. Works between other compounds, and the distance, are unchecked. About a fifth of the library was added after this comparison: most of its magnets, ordered alloys and semimetals, every crystal of over 24 atoms, and those with Pr, Nd or a noble gas.", "properties": {"work of separation": {"bar": "missed, with an error in a change of 1.18 J/m², against a bar of 0.45 and 1.44 for predicting no change", "least_change_taken_as_resolved": "1.45 J/m²"}, "contact potential": {"bar": "missed, with an error in a change of 0.41 eV, against a bar of 0.30 and 0.82 for predicting no change", "least_change_taken_as_resolved": "0.45 eV"}}}, "warnings": ["Nothing tests how far the two crystals would react in time, or whether this interface could be grown. Other faces, endings or oxygen contents can give very different values."], "substrate": {"formula": "TiAl", "space_group": "P4/mmm", "lattice_lengths_A": [2.806, 2.806, 4.061], "face": "(101)", "cells_in_the_ending": 1, "outer_planes_before_relaxing": "TiAl, TiAl at 2.3 Å", "on_the_relaxed_bare_face": "each element's outermost atom lies at a depth of 0.0 Å for Al and 0.1 Å for Ti", "bare_work_function_eV": 4.4}, "film": {"formula": "Pd", "space_group": "Fm-3m", "lattice_lengths_A": [3.897, 3.897, 3.897], "face": "(111)", "cells_in_the_ending": 1, "outer_planes_before_relaxing": "Pd, Pd at 2.3 Å", "note": "The lattice lengths are the unstrained crystal's, and the bare levels the strained film's.", "bare_work_function_eV": 5.26}, "fit": "4 cells of Pd(111) on 2 of TiAl(101), with [1-10] along [010], in 27.7 Å² and 44 atoms; the film is strained by +3.4% and +1.8% in the plane and −2.3% along its normal", "values": {"work_of_separation_J_per_m2": 5.44, "shortest_distance_across_A": 2.56, "contact_potential_eV": 0.86}, "standard_errors": {}, "definitions": {"work_of_separation_J_per_m2": "The energy to part the interface into two relaxed slabs, with the film still strained.", "shortest_distance_across_A": "The shortest distance between an atom of the substrate and one of the film.", "contact_potential_eV": "The film's work function less the substrate's, on the bare faces that join."}, "search": ["the learned potential PET-MAD, with D3's dispersion, relaxed 32 placings, and has a work of separation of 5.54 J/m² for this one", "TiAl ends, before relaxing and in one cell of its face, in TiAl, TiAl at 2.3 Å", "TiAl's (101) is (111) on the fcc-like axes that are often used for it"], "other_endings": [], "bonding": "shortest distance across 2.56 Å (Pd–Al, the film's atom first); contacts within 1.17 times their covalent radii and 0.7 Å of both atoms' shortest: Pd–Al 21.7 per nm² at 2.56–2.58 Å, Pd–Ti 21.7 per nm² at 2.61–2.64 Å", "structure": {"cell_A": [[-5.612, 0.0, 0.0], [-2.806, -4.936, 0.0], [0.0, 0.0, 35.84]], "symbols": "Ti Al Ti Al Ti Al Ti Al Ti Al Ti Al Ti Al Ti Al Ti Al Ti Al Pd Pd Pd Pd Pd Pd Pd Pd Pd Pd Pd Pd Pd Pd Pd Pd Pd Pd Pd Pd Pd Pd Pd Pd", "substrate_atoms": 20, "positions_from_the_learned_potential_A": [[-5.61, -1.43, 6.91], [-4.21, -3.88, 6.79], [-5.61, -4.78, 9.19], [-4.21, -2.31, 9.17], [-5.61, -3.19, 11.48], [-4.21, -0.72, 11.48], [-5.61, -1.6, 13.77], [-4.21, -4.07, 13.77], [-5.61, -4.91, 16.03], [-4.21, -2.44, 16.09], [-2.81, -1.43, 6.91], [-7.02, -3.88, 6.79], [-2.81, -4.78, 9.19], [-1.4, -2.31, 9.17], [-2.81, -3.19, 11.48], [-1.4, -0.72, 11.48], [-2.81, -1.6, 13.77], [-7.02, -4.06, 13.77], [-2.81, -4.91, 16.04], [-1.41, -2.44, 16.09], [-5.62, -1.58, 29.05], [-1.41, -2.41, 26.85], [-2.82, -3.24, 24.69], [-5.62, -1.62, 22.51], [-1.41, -2.46, 20.31], [-5.62, -3.29, 18.05], [-2.81, -1.58, 29.05], [-4.22, -2.41, 26.85], [-5.62, -3.24, 24.69], [-2.81, -1.62, 22.51], [-4.22, -2.46, 20.31], [-2.81, -3.29, 18.05], [-7.02, -4.05, 29.05], [-2.81, -4.88, 26.85], [-1.41, -0.78, 24.69], [-7.02, -4.08, 22.52], [-2.81, -4.92, 20.32], [-4.22, -0.81, 18.09], [-4.22, -4.05, 29.05], [-5.62, -4.88, 26.85], [-4.22, -0.78, 24.69], [-4.22, -4.08, 22.52], [-5.62, -4.92, 20.32], [-1.41, -0.81, 18.09]], "relaxed_positions_A": [[-5.61, -1.43, 6.91], [-4.21, -3.88, 6.79], [-5.61, -4.78, 9.19], [-4.21, -2.31, 9.17], [-5.61, -3.19, 11.48], [-4.21, -0.72, 11.48], [-5.61, -1.62, 13.78], [-4.21, -4.08, 13.79], [-5.61, -4.93, 16.05], [-4.21, -2.47, 16.11], [-2.81, -1.43, 6.91], [-7.02, -3.88, 6.79], [-2.81, -4.78, 9.19], [-1.4, -2.31, 9.17], [-2.81, -3.19, 11.48], [-1.4, -0.72, 11.48], [-2.81, -1.62, 13.78], [-7.02, -4.08, 13.79], [-2.81, -4.93, 16.05], [-1.4, -2.47, 16.11], [-5.62, -1.58, 29.11], [-1.41, -2.41, 26.92], [-2.81, -3.24, 24.75], [-5.62, -1.63, 22.57], [-1.42, -2.49, 20.36], [-5.62, -3.3, 18.09], [-2.81, -1.58, 29.11], [-4.22, -2.41, 26.92], [-5.62, -3.24, 24.75], [-2.82, -1.63, 22.57], [-4.23, -2.49, 20.36], [-2.81, -3.3, 18.09], [-7.02, -4.05, 29.11], [-2.81, -4.88, 26.92], [-1.41, -0.78, 24.75], [-7.03, -4.1, 22.57], [-2.82, -4.94, 20.37], [-4.22, -0.84, 18.12], [-4.22, -4.05, 29.11], [-5.62, -4.88, 26.92], [-4.22, -0.78, 24.75], [-4.22, -4.1, 22.57], [-5.62, -4.94, 20.37], [-1.41, -0.84, 18.12]], "largest_force_eV_per_A": 0.009}, "run_times": ["structure search with the learned potential PET-MAD and D3 (44 atoms): 62 s on 16 vCPUs (AMD EPYC).", "r²SCAN+rVV10 relaxation of a slab in our DFT code, 3 runs (20 to 44 atoms): 25 to 91 s each on 16 vCPUs (AMD EPYC, Intel Xeon).", "r²SCAN+rVV10 single point of a slab in our DFT code, 3 runs (20 to 44 atoms): 14 to 99 s each on 16 vCPUs (AMD EPYC)."]}